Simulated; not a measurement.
{"formula": "BaPbF6", "space_group": "R-3", "property": "point defect", "of": {"defect": "Mn on Pb's site"}, "method": {"name": "r²SCAN supercell at one k-point, searched from several starting structures in PBEsol, corrected for its size, and set against HSE06's band edges", "program": "VASP 6.6.1, with our DFT code for the band edges and the permittivity, and pydefect 0.10.1 for the correction", "known_error": "Twenty-nine levels of Ti to Cu, nearly all in tetrahedral semiconductors, were 0.2 eV from measured ones on average, but both in gaps of over 3.5 eV were 0.8 too high; formation energies were 0.5 eV off for Schottky and Frenkel pairs, nearly all in halides, and a like calculation of neutral oxygen vacancies was 0.8 eV off."}, "notes": ["Charges from +3 to −1 were calculated, in a supercell of 64 atoms whose images lie 10.0 Å apart. There, at one mean-value k-point, away from Γ, VASP relaxed 28 defect structures with PBEsol, and then, with r²SCAN, the best at each charge that the defect held. A relaxation stops, often at its first step in the second functional, once it is predicted to gain under 4 meV more in the first or 8 meV in the second, and that gain is counted. One that runs out of steps may have up to 50 meV left. The size correction (after Kumagai and Oba) uses a static permittivity of 9.2 to 9.9 by axis.", "Only the nearest neighbours are listed, so longer bonds may be left out.", "The remaining notes are on the crystal's structure and ground state.", "The gap of a halide in r²SCAN is typically 25 to 35% too narrow, by our tests."], "caution": "Some of these results are doubtful; see the notes after them.", "structure": {"cell": {"a": 7.449, "c": 7.517}, "sites": [["Ba", "3a", 0, 0, 0], ["Pb", "3b", 0, 0, 0.5], ["F", "18f", 0.059, 0.2379, 0.6768]], "relaxed_in": "r²SCAN", "starting_structure": "a calculated one from the Materials Cloud three-dimensional crystals database, as copied in the data set Massive Atomic Diversity"}, "values": {"stable_charges": null, "transition_levels": null, "formation_energy_with_fermi_level_at_valence_band_top_eV": null, "formation_energy_with_fermi_level_in_mid_gap_eV": null}, "ground_state": {"method": "r²SCAN", "program": "our DFT code", "energy_above_hull_meV_per_atom": 0, "magnetic_order": "none"}, "notes_on_the_results": {"notes": ["The band edges are HSE06's, by our DFT code, 5.4 eV apart. Aligned by the mean electrostatic potential, HSE06's valence-band top lies 0.98 eV below r²SCAN's, and its conduction-band bottom 0.37 eV above r²SCAN's, whose gap is 4.01 eV with the supercell's settings. These values leave out spin–orbit coupling, which widens the ground state's gap by 0.02 eV. Unless it is said below, a deep level stays put while those edges move, so its depth changes by that edge's shift.", "The defect's levels aren't settled, since at a charge of −1 a run didn't finish or didn't settle.", "The study goes on without counting those runs of the defect, so none of the numbers below is settled. That leaves no calculated state at a charge of −1, though one there may be stable. It may lie far lower, so any formation energy below may be far too high, and any charge beyond those that were calculated is a guess. As the Fermi level rises through the gap, the defect's charge goes from +2 to +1, then 0. (+2/+1) lies 0.70 eV above the valence-band top and 4.66 eV below the conduction-band bottom. (+1/0) lies 1.33 eV above the valence-band top and 4.03 eV below the conduction-band bottom.", "At a charge of +2, with one unpaired electron and 66% of the atoms' spin on one Mn, it has 6 F at 1.76 Å, where Pb had 6 F at 2.08 Å. At a charge of +1, with two unpaired electrons and 87% of the atoms' spin on one Mn, it has 6 F at 1.77 Å, where Pb had 6 F at 2.08 Å. At a charge of 0, with three unpaired electrons and 95% of the atoms' spin on one Mn, it has 6 F at 1.82 Å, where Pb had 6 F at 2.08 Å.", "Formation energy, not settled: 0.19 eV with the Fermi level in mid-gap (−1.85 eV at the valence-band top and 0.19 eV at the conduction-band bottom), under the conditions of growth that favour the defect most, with chemical potentials, counted from the elements at 0 K, of −9.26 eV for Mn and −5.98 eV for Pb, in equilibrium with solid BaMnF₆ (structure by analogy). Where the energy is below zero, the defect would form until it had moved the Fermi level.", "At a charge of +1 the defect can capture an electron from the conduction-band bottom, which frees 4.03 eV. Its luminescence isn't settled, since its levels aren't, so these numbers are only for information. The atoms then move, by 2.9 amu^½ Å in mass-weighted distance, and give 1.01 eV to phonons, so the emission peaks at 3.02 eV. Of that relaxation, 0.57 eV is the correction for the cell's size, mostly for the ions' polarisation beyond it. The motion and its forces are only those within the cell. By the forces that set off that motion, the phonons' mean energy is 58 meV, and so the Huang–Rhys factor is 17. That makes the band 0.57 eV wide at half its height in the cold, and 0.63 eV at 300 K. The two states' parabolas cross 2.3 eV up, which is the classical barrier to capture without light. Any error in HSE06's gap passes into these energies.", "At a charge of +3 and −1 at least one starting structure didn't settle, or rearranged the whole cell, and is left out. Where Mn has a partly filled d or f shell, its levels are less sure, since r²SCAN misplaces such a shell. At a charge of +3 a state with four unpaired electrons lay lowest in PBEsol, but had some of its charge in a band. So the one that was kept, with no unpaired electrons, may be an excited state, and that charge more stable than it seems."]}, "run_times": {"this_property": ["Our DFT code, r²SCAN single point (8 atoms, 81 k-points): 6 s on 4 vCPUs (AMD EPYC).", "Our DFT code, HSE06 single point with band energies (8 atoms, 54 k-points, bands at 2 k-points): 19 s on 16 vCPUs (AMD EPYC).", "Our DFT code, r²SCAN single point with band energies (8 atoms, 160 k-points, bands at 4 k-points): 8 s on 4 vCPUs (AMD EPYC).", "Our DFT code, r²SCAN DFPT Γ-point phonons, permittivity and Born charges with their ground state (8 atoms, 81 k-points, further k-points of its own for the field's response): 16 s on 16 vCPUs (AMD EPYC).", "pydefect, finite-size charge corrections, 27 runs: 2 to 3 s each on 4 vCPUs, summing to 62 s.", "Its runs, timed or not, include those on the perfect crystal, and any on an element, but not those behind its hull of competing phases."]}}